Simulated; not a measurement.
{"formula": "CsKCdCl4", "space_group": "P2_1/m", "property": "effective masses", "method": {"name": "r²SCAN+rVV10 without spin–orbit coupling or phonons, as the bare bands' conductivity masses, averaged over each edge's carriers at 300 K", "program": "The DFT code and BoltzTraP2 26.3.1", "known_error": "In our tests against HSE06 with spin–orbit coupling, r²SCAN's mean masses were 8% off for the electrons of 12 semiconductors and 13% off for the holes of nine, which were mostly too light."}, "notes": ["A carrier's mass is the harmonic mean over directions.", "The distance to the next band is the least at one k-point, among the states within 0.1 eV of the edge.", "Values are capped at 50 mₑ. A heavier mass is only rough, and the interpolation's noise can make it far too light.", "The remaining notes are on the crystal's structure and ground state.", "The gap of a halide in r²SCAN+rVV10 is typically 25 to 35% too narrow, by our tests."], "values": {"electron_mass_mₑ": 0.54, "electron_masses_by_direction_mₑ": {"along b": 0.52, "at 6° from [101]": 0.54, "at 20° from a": 0.56}, "electron_density_of_states_mass_mₑ": 0.53, "effective_density_of_conduction_states_at_300_K_per_cm3": 9.6e+18, "conduction_bottom_at": "Γ", "distance_to_the_next_conduction_band_eV": 0.99, "hole_mass_mₑ": 1.6, "hole_masses_by_direction_mₑ": {"along b": 0.55, "at 2° from [101]": 27, "at 17° from [10−1]": "over 50"}, "hole_density_of_states_mass_mₑ": 5.2, "effective_density_of_valence_states_at_300_K_per_cm3": 3e+20, "valence_top_at": "Γ", "distance_to_the_next_valence_band_eV": 0.0}, "structure": {"cell": {"a": 7.28, "b": 7.14, "c": 9.303, "beta": 108.28}, "sites": [["Cs", "2e", 0.2444, 0.25, 0.4421], ["K", "2e", 0.2769, 0.25, 0.9421], ["Cd", "2e", 0.7313, 0.25, 0.8221], ["Cl", "2e", 0.9118, 0.25, 0.6384], ["Cl", "2e", 0.942, 0.25, 0.085], ["Cl", "4f", 0.5054, 0.0097, 0.2295]], "relaxed_in": "r²SCAN+rVV10", "starting_structure": "a calculated one from the Alexandria database"}, "ground_state": {"method": "r²SCAN+rVV10", "program": "dft", "energy_above_hull_meV_per_atom": 63, "magnetic_order": "none"}, "notes_on_the_results": {"notes": ["Holes, whose edge lies at Γ: 0.55 mₑ along b, 27.3 at 2° from [101] and 75 at 17° from [10−1], with a harmonic mean of 1.62. Their density-of-states mass, with all bands and valleys, is 5.20 mₑ. At the edge's own wavevector, the next band lies 0.07 eV lower. Among the states within 0.1 eV of the edge, that vertical distance falls to zero."]}, "run_times": {"this_property": ["r²SCAN+rVV10 single point with band energies, 5 runs (14 atoms, 24 k-points): from 8 s (bands at 39 k-points) to 22 s (bands at 184 k-points) on 16 vCPUs, summing to 81 s.", "BoltzTraP2, band interpolation and Boltzmann transport (14 atoms, 6 bands, 447 irreducible k-points): 5 s on 4 vCPUs (AMD EPYC).", "Together these used 22 vCPU-minutes."]}}